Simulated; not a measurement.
{"formula": "K2GaI5", "space_group": "I4mm", "property": "relaxed structure and formation energy", "method": {"name": "r²SCAN+rVV10", "program": "our DFT code"}, "notes": ["A learned potential took the relaxation's first steps, and DFT finished it. No distortion of lower symmetry was looked for, except any that an order of spins or orbitals brings, so the crystal may be unstable against one.", "The values with spin–orbit coupling rest on a further run, with no atom moved. All the others leave it out. In our tests on six compounds, our DFT code and VASP differed by 0.01 eV per atom on average in the coupling's effect on the formation energy.", "The hull is built from a list of measured and predicted phases of these elements, in the same method. Most of those were relaxed by a learned potential and then loosely by DFT, which in a few left the potential's cell as it was.", "A label such as I1 counts that element's sites, in the structure's order.", "The formation energy is relative to bcc K, α-Ga and solid I₂.", "Our list of phases has no other structure of this formula, so none was compared.", "The gap of a halide in r²SCAN+rVV10 is typically 25 to 35% too narrow, by our tests.", "With spin–orbit coupling a gap in r²SCAN+rVV10 is usually too narrow, so it needn't be nearer the real one than the gap without."], "values": {"formation_energy_eV_per_atom": -1.027, "energy_above_hull_meV_per_atom": 130, "cohesive_energy_eV_per_atom": 2.54, "band_gap_eV": 1.57, "gap_is_direct": false, "least_direct_gap_eV": 1.77, "density_g_per_cm3": 3.78, "volume_Å3_per_atom": 42.96, "magnetic_order": "none", "formation_energy_with_spin_orbit_eV_per_atom": -1.016, "band_gap_with_spin_orbit_eV": 1.44, "least_direct_gap_with_spin_orbit_eV": 1.53, "dimensions_of_bonding": 3, "is_polar": true, "nearest_neighbours_Å": {"Ga–I": 2.56, "K–I": 3.81}, "neighbours": {"K": "10 I (4 at 3.81, 4 at 3.88 and 2 at 4.33 Å)", "Ga": "5 I (1 at 2.56 and 4 at 2.74 Å) [GaI₅ square pyramid]", "I1": "1 Ga at 2.56 Å and 4 K at 4.33 Å", "I2": "1 Ga at 2.74 Å and 4 K (2 at 3.81 and 2 at 3.88 Å)"}, "lowest_mixture_of_other_formulas": [{"formula": "KGaI4", "space_group": "P2_1/c", "share_of_atoms": 0.75, "formation_energy_eV_per_atom": -0.978, "structure_is_from": "the Materials Project"}, {"formula": "KI", "space_group": "Fm-3m", "share_of_atoms": 0.25, "formation_energy_eV_per_atom": -1.693, "structure_is_from": "the Materials Project"}], "energy_above_that_mixture_meV_per_atom": 130}, "structure": {"cell": {"a": 8.545, "c": 9.414}, "sites": [["K", "4b", 0, 0.5, 0], ["Ga", "2a", 0, 0, 0.1971], ["I", "2a", 0, 0, 0.9257], ["I", "8c", 0.2221, 0.2221, 0.2569]], "relaxed_in": "r²SCAN+rVV10", "before_relaxation": {"source": "a guess, made by putting other elements into a known structure and scaling its cell", "space_group": "I4mm", "cell": {"a": 8.529, "c": 10.029}, "sites": [["K", "4b", 0, 0.5, 0], ["Ga", "2a", 0, 0, 0.1979], ["I", "2a", 0, 0, 0.9267], ["I", "8c", 0.229, 0.229, 0.257]]}}, "notes_on_the_results": {"notes": ["No moments survive from a start with parallel spins.", "The band gap is indirect, from a point near k = (0.33, 0, 0) to Γ. At their nearest, the two edges' k-points lie 0.25 Å⁻¹ apart. The least direct gap lies at a point near k = (0.08, 0, 0). Here k is in the reciprocal axes of the conventional cell."], "on_the_method": {"known_error": "On compounds with a large volume per atom in our tests, it missed measured formation enthalpies by 0.06 eV per atom and volumes by 1.7% on average. Its competing phases and elements may have used any of our builds. Put on one zero, their energies agreed within 0.13 meV per atom in nine of ten, but about one magnetic run in fifty ended in another state."}}, "run_times": {"relaxation_and_ground_state": ["The learned potential PET-MAD, first guess at the structure, which DFT may not use (8 atoms): 17 s on 4 vCPUs (Intel Xeon).", "Our DFT code, r²SCAN+rVV10 single point, 2 runs (8 atoms, 3×3×3 k-mesh): 11 s and 24 s (spin-polarised) on 4 vCPUs (Intel Xeon).", "Our DFT code, r²SCAN+rVV10 relaxation (8 atoms, 3×3×3 k-mesh, 7 steps): 29 s on 4 vCPUs (Intel Xeon).", "Our DFT code, r²SCAN+rVV10 relaxation (8 atoms, 5×5×5 k-mesh, 6 steps): 17 s on 16 vCPUs (Intel Xeon).", "Our DFT code, r²SCAN+rVV10 single point with band energies, 3 runs (8 atoms, 3×3×3 k-mesh): from 20 s (bands at 16 k-points) to 29 s (bands at 38 k-points) on 4 vCPUs (Intel Xeon), summing to 69 s.", "Our DFT code, r²SCAN+rVV10+SOC single point with band energies, 2 runs (8 atoms, 3×3×3 k-mesh): 5 s (bands at 11 k-points) and 21 s (with a search for the band edges over many further k-points) on 16 vCPUs.", "Together these used 21 vCPU-minutes."]}}